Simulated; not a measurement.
{"conductor": "TiB2 (AlB2 type)", "boundary": "(11-23)[1-100] symmetric tilt boundary", "disorientation_deg": 71, "series": ["The resistance of grain boundaries in TiB2 (AlB2 type): symmetric tilt about [1-100]", "The resistance of grain boundaries in TiB2 (AlB2 type): twins by 180° about the boundary's normal", "The resistance of the (11-23)[1-100] symmetric tilt boundary in AlB2 type conductors"], "method": "Landauer transmission at zero bias between two semi-infinite perfect crystals, from plane-wave PAW DFT in our DFT code, in r²SCAN, PBEsol and LAK (the meta-GGA of Lebeda, Aschebrock and Kümmel), all on one structure. The junction's potential comes from a slab of 234 atoms, with about 25 Å or more of each crystal, k-points that span 57 Å or more, Fermi–Dirac occupations at 300 K and no search for lower electronic states. Each crystal's potential comes from a bulk run of its own. The plane waves fade out smoothly around 360 eV in r²SCAN, 330 eV in PBEsol and 570 eV in LAK. The conductance per area, G, is averaged over the electrons' energies at 300 K, with the atoms at rest, and is summed over 1,334 inequivalent k-points in r²SCAN, which the program refined. With G₁ and G₂ the perfect crystals' ballistic conductances, the specific resistance is 1/G − (1/G₁ + 1/G₂)/2, a formula that takes the arriving electrons' directions to be randomised. 1 fΩ m² is 10⁻¹⁵ Ω m². In r²SCAN, PBEsol and LAK we left out the program's second self-consistent run, at 300 K and on refined k-points.", "structure_found_by": "The clean boundary is flat, ordered and at 0 K. 355 trials on interatomic potentials, ranked by the learned potential PET-MAD, proposed its forms, at the crystal's own composition. r²SCAN relaxed the best in a periodic bicrystal, whose boundaries are about 13 Å apart, and this is the lowest that ended soundly, or the simplest that ties with it. It was then set between two perfect crystals at r²SCAN's lattice, which were held at the offset of that bicrystal's grains, and r²SCAN relaxed the 19 Å between them again, in a slab with about 7 Å or more of each.", "tests": "On 15 ordered grain boundaries in 11 conductors, 25 Å of each crystal in the slab changed the resistance by at most 0.5%. Relaxing a region about 10 Å thicker around each of those boundaries changed its resistance by at most 2%. As a second code, SIESTA with TBtrans repeated 200 of our smaller ordered boundaries in PBEsol, on the same structures and by the same formula. Of those, 95 had a guest, and 183 were drawn at random. It gave no result on 2 more. Our DFT code's whole resistance differed from SIESTA's by a median 1.3%, and by at most 20%.", "lab_check": "We found no usable measurement of the resistance of a boundary or fault in such a compound. On elemental metals' clean boundaries this method missed its lab check, as in earlier studies, since real polycrystals resisted up to several times as much.", "results": {"r²SCAN": {"specific_resistance_fOhm_m2": 5.63, "conductance_per_fOhm_m2": 0.1139, "perfect_crystal's_ballistic_conductance_per_fOhm_m2": 0.317, "percent_of_channels_reflected": 64.1, "program's_estimate_of_the_k_sum's_error_in_the_conductance_percent": 1.0}, "PBEsol": {"specific_resistance_fOhm_m2": 5.79, "conductance_per_fOhm_m2": 0.1113, "perfect_crystal's_ballistic_conductance_per_fOhm_m2": 0.313, "percent_of_channels_reflected": 64.4, "program's_estimate_of_the_k_sum's_error_in_the_conductance_percent": 0.7}, "LAK": {"specific_resistance_fOhm_m2": 5.47, "conductance_per_fOhm_m2": 0.1174, "perfect_crystal's_ballistic_conductance_per_fOhm_m2": 0.327, "percent_of_channels_reflected": 64.2, "program's_estimate_of_the_k_sum's_error_in_the_conductance_percent": 0.7}}, "range_across_methods_as_percent_of_their_mean": 5.7, "resistivity_that_one_such_boundary_across_a_line_every_10_nm_would_add_uOhm_cm": {"r²SCAN": 56.3, "PBEsol": 57.9, "LAK": 54.7}, "copper_calculated_likewise": {"boundary": "Σ5 (210)[001] symmetric tilt boundary", "specific_resistance_fOhm_m2": {"r²SCAN": 0.142, "PBEsol": 0.14, "LAK": 0.146}, "this_boundary's_over_that": {"r²SCAN": 40, "PBEsol": 41, "LAK": 37}}, "the_boundary": {"about": "In r²SCAN, for the clean boundary in the periodic bicrystal. A bond joins unlike atoms within 2.97 Å. An atom is disturbed if its neighbours lie, as a root mean square, over a tenth of the shortest bond from their places in either grain.", "lattice_constants_A": [3.025, 3.025, 3.222], "energy_J_m2": 3.234, "excess_volume_A3_per_A2": 0.28, "repeat's_area_A2": 29.2, "the_boundary's_plane_is": "no mirror or glide plane", "disturbed_atoms_per_nm2": 48.0, "net_bonds_missing_per_nm2": 27.4, "shortest_distances_A": {"bicrystal": {"B–B": 1.71, "B–Ti": 2.16, "Ti–Ti": 2.87}, "bulk": {"B–B": 1.75, "B–Ti": 2.38, "Ti–Ti": 3.02}}}, "its_electrons": {"method": "r²SCAN", "percent_reflected_at_0.15_eV_below_the_Fermi_level_at_it_and_0.15_eV_above": [54, 64, 66], "least_and_most_Bader_charge_e": {"between_the_crystals": {"B": [-0.87, -0.57], "Ti": [1.31, 1.55]}, "in_the_lower_crystal": {"B": -0.77, "Ti": 1.54}}}, "structure": {"repeat_in_the_plane_A": [[5.2391, 0.0, 0.0], [-2.6195, 5.5649, 0.0]], "lower_crystal": {"fills_the_heights_below_A": 3.304, "vectors_A": [[5.2391, 0.0, 0.0], [2.6195, 5.5649, 0.0], [2.6195, 1.2331, 0.8757]], "atoms_A": [["Ti", 0.0, -0.298, 3.961], ["B", -0.873, 0.002, 6.15], ["B", 0.873, 0.002, 6.15]]}, "atoms_between_A": [["B", -0.873, 1.867, 3.524], ["B", 0.873, 1.867, 3.524], ["Ti", 2.62, 5.266, 3.96], ["B", 1.746, 3.1, 4.402], ["B", 3.493, 3.1, 4.402], ["Ti", 2.62, 0.934, 4.837], ["B", -0.873, 4.333, 5.276], ["B", 0.873, 4.333, 5.276], ["Ti", 0.0, 2.168, 5.716], ["B", 4.365, 0.001, 6.15], ["B", 0.874, 0.001, 6.15], ["Ti", 2.62, 3.397, 6.588], ["B", 1.746, 1.232, 7.029], ["B", 3.493, 1.232, 7.029], ["Ti", 0.0, 4.634, 7.475], ["B", -0.873, 2.469, 7.902], ["B", 0.873, 2.469, 7.902], ["Ti", 0.0, 0.293, 8.331], ["B", 1.745, 3.696, 8.786], ["B", -1.745, 3.696, 8.786], ["Ti", 2.62, 1.539, 9.217], ["B", -0.863, 4.928, 9.662], ["B", 0.863, 4.928, 9.662], ["Ti", 0.0, 2.773, 10.123], ["B", 0.893, 0.597, 10.479], ["B", 4.346, 0.597, 10.479], ["Ti", 2.62, 4.029, 10.942], ["B", 1.742, 1.856, 11.415], ["B", 3.497, 1.856, 11.415], ["Ti", 0.0, 5.286, 12.052], ["B", 0.894, 3.064, 12.402], ["B", -0.894, 3.064, 12.402], ["Ti", 0.0, 0.931, 12.412], ["B", 1.75, 1.826, 13.391], ["B", 3.489, 1.826, 13.391], ["Ti", 2.62, 4.025, 13.891], ["B", 0.895, 0.593, 14.35], ["B", 4.344, 0.593, 14.35], ["Ti", 0.0, 2.775, 14.699], ["B", -0.865, 4.93, 15.188], ["B", 0.865, 4.93, 15.188], ["Ti", 2.62, 1.549, 15.627], ["B", 1.745, 3.699, 16.051], ["B", -1.745, 3.699, 16.051], ["Ti", 0.0, 0.29, 16.503], ["B", -0.874, 2.468, 16.932], ["B", 0.874, 2.468, 16.932], ["Ti", 0.0, 4.63, 17.368], ["B", 1.745, 1.228, 17.808], ["B", 3.494, 1.228, 17.808], ["Ti", 2.62, 3.391, 18.25], ["B", 4.365, -0.002, 18.689], ["B", 0.874, -0.002, 18.689], ["Ti", 0.0, 2.163, 19.12], ["B", 0.873, 4.329, 19.564], ["B", -0.873, 4.329, 19.564], ["Ti", 2.62, 0.93, 20.004], ["B", 3.493, 3.096, 20.438], ["B", 1.746, 3.096, 20.438], ["Ti", 2.62, 5.263, 20.877], ["B", 0.874, 1.863, 21.315], ["B", -0.874, 1.863, 21.315], ["Ti", 0.0, 4.029, 21.752]], "upper_crystal": {"fills_the_heights_above_A": 21.973, "vectors_A": [[-5.2391, 0.0, 0.0], [-2.6195, -5.5649, 0.0], [-2.6195, -1.2331, 0.8757]], "atoms_A": [["Ti", 2.62, 5.863, 16.5], ["B", 3.493, 5.563, 18.689], ["B", 1.746, 5.563, 18.689]]}}, "run_times": ["r²SCAN relaxation between two leads, in our DFT code (111 atoms): 82 s on 32 vCPUs (AMD EPYC 9755).", "r²SCAN transmission in our DFT code (234 atoms): 160 s on one H100.", "PBEsol transmission in our DFT code (234 atoms): 178 s on one H100.", "LAK transmission in our DFT code (234 atoms): 196 s on one H100."]}